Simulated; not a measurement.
{"property": "formation energy and charge levels of a defect in a 2D semiconductor or insulator", "host": "monolayer MoS₂ (2H) under 2% biaxial tension", "formula": "MoS2", "defect": "Zr on a site of Mo", "symbol": "Zr_Mo", "series": ["Atoms on a site of Mo, in monolayer MoS₂ under 2% biaxial tension, with what is put in changing", "Zr_Mo in monolayer MoS₂, with the biaxial strain changing"], "method": "Plane-wave PAW DFT in our DFT code, on a free-standing monolayer that repeats only in its plane, with no symmetry and no vibrations. r²SCAN+rVV10 made 57 rough relaxations in a cell of 48 sites at one k-point, from different sites, remade bonds, random moves and net spins, and from the lowest neutral shapes among 120 relaxations in a learned potential. The search had no starts from the learned potential PET-MAD. In 3,051 other cases its starts gave a neutral form over 0.1 eV (4% of a typical gap) below the other first starts' in 1.0%, and such a form of another defect in 2.4%. That test covered only neutral states. r²SCAN+rVV10 relaxed the lowest few at each charge in the main cell of 108 sites at Γ, and HSE06, which has no dispersion here, relaxed the lowest few of those, and each charge's shape at the next. r²SCAN+rVV10 also tried HSE06's lowest. rev-vdW-DF2 relaxed only r²SCAN+rVV10's lowest, or failing that HSE06's. Each of these three functionals has its own lattice, which is strained and held. Forces were brought under 0.025 eV/Å. The charges from −2 to +2 were tried. The screened hybrid is a single point on HSE06's structure. It is r²SCAN with a share of exact exchange that follows the sheet's calculated screening, from 6% at short range to 100% at long range. Spin–orbit coupling is only in the values that name it, which are single points with any moment along the normal. Each listed charge's lowest state in the main cell was tested by our DFT code's search for lower electronic states. A charged cell is corrected to a lone defect by our own form of the dielectric-slab correction (after Komsa and others, Phys. Rev. X 4, 031044), with r²SCAN+rVV10's static polarisabilities and the far atoms' potentials.", "lab_check_and_known_error": "This kind missed its lab check for levels, sites and ionisation energies, and passed it for the type of doping. The levels were measured by tunnelling in Mo and W dichalcogenides on substrates, while these sheets are free, and are themselves uncertain by 0.1 to 0.35 eV. With spin–orbit shifts added, HSE06's one-electron levels missed 21 measured depths by 0.30 eV on average (14% of the gap, against a mark of 10%), mostly by being shallower, and ordered 87% of clearly different pairs rightly. Its charge transition levels missed 12 by 0.29 eV (15%), the screened hybrid's by 0.27 (14%), and both ordered only 55% rightly. HSE06 had the measured type of doping in 24 of 26 cases, and the site, shape or spin in 10 of 14, some of them measured on thicker crystals, and two hosts' ionisation energies missed by 3% on average. Before doubtful measurements were set aside those were 25 of 29, 10 of 15 and, for three hosts, 6%. No formation energy was checked against a measurement. In r²SCAN+rVV10, and mostly in Mo and W dichalcogenides, a cell about twice as large moved formation energies and levels by 0.02 eV on average (under 1% of the mean energy or gap), though a shallow carrier's can move by 0.2. In that functional VASP repeated 49 formation energies to 0.02 eV on average (0.7% of their mean size), and 99 levels to under 0.01 eV (0.3% of the gap). In 59 cases from across this kind, a search with three times the starts found an HSE06 state that was over 0.1 eV lower (4% of a typical gap) at 10 of 195 charges, by up to 0.85 eV, though at none in a Mo or W dichalcogenide.", "definitions": "A defect counts as named while its guests stay near their sites and no other atom leaves its own by most of a bond. Other defects of the same atoms, such as swaps, weren't searched in full. Charge transition levels are thermodynamic, between the lowest shapes and spins found at each charge, and include the weakly screened energy of charging a sheet in vacuum. Of the band gaps, only the screened hybrid's and G₀W₀'s have that energy too, so a level just beyond another method's edge (a negative depth) can be inside a free sheet's gap. The screened hybrid's depths can be a few tenths of an eV too large, as its gap is mostly wider than G₀W₀'s and lacks spin–orbit coupling. A substrate or a dielectric would narrow the gap, and make donors and acceptors shallower. A carrier spreads over the cell if its mean weight on the outer half of the atoms is over 60% of that on all. A charge that is only such a carrier isn't counted, and a method that doesn't hold a charge has no value for its levels. A defect that is positive at mid-gap acts as a donor, and one that is negative as an acceptor, while a neutral one may still be a deep trap. There two charges are given where a level lies within 0.1 eV, and a neutral defect's spread carrier counts as given up. The screening length is 2π times the in-plane polarisability. One-electron levels are Kohn–Sham eigenvalues above that method's valence band, aligned by the far atoms with no charge correction. They're among the ten bands on either side of the last filled one, less those that spread over the cell. Without spin or spin–orbit coupling each holds two electrons. HSE06's solid reservoirs have r²SCAN+rVV10's cells, which are scaled to its own minimum unless they hold layers, chains or molecules. In a limit that is rich in one of the host's elements, the monolayer sets the other's, and no further compound is considered. A method in which the monolayer is unstable against its elements has no such limits. Heights count from the bent sheet, and nearest atoms are in Å from the defect's middle, with z along the normal. Moments are Hirshfeld's. A small v is a vacancy.", "notes": ["Zr_Mo(+1) has opposed moments in HSE06, which favours them, so it may be a broken-symmetry stand-in for the true spin state.", "Zr_Mo(0) has opposed moments in HSE06, which favours them, so it may be a broken-symmetry stand-in for the true spin state. Its largest moment is 0.3 μB there, and 0.0 in r²SCAN+rVV10.", "At the charge +2, HSE06 didn't hold a further hole at the defect.", "In the screened hybrid the charge +1 is stable over less than 0.15 eV, which is within the method's error.", "In HSE06 the charge -2 is stable over less than 0.15 eV, which is within the method's error."], "host_values": {"lattice_constants_Å": {"HSE06": [3.213], "r²SCAN+rVV10": [3.236], "rev-vdW-DF2": [3.233]}, "bonds_in_HSE06_Å": {"Mo–S": [2.4]}, "band_gap_eV": {"HSE06": 1.75, "screened hybrid": 2.24, "r²SCAN+rVV10": 1.29, "rev-vdW-DF2": 1.31, "r²SCAN+rVV10 with spin–orbit coupling": 1.29}, "valence_band_from_the_vacuum_eV": {"HSE06": -6.28, "screened hybrid": -6.51, "r²SCAN+rVV10": -6.02, "rev-vdW-DF2": -6.06, "r²SCAN+rVV10 with spin–orbit coupling": -6.01}, "static_screening_length_in_r²SCAN+rVV10_Å": 43.9, "formation_energy_eV_per_formula_unit": {"HSE06": -2.88, "r²SCAN+rVV10": -2.74, "rev-vdW-DF2": -2.64}}, "formation_energy_when_neutral_eV": {"from hcp Zr and bcc Mo": {"HSE06": -0.8, "r²SCAN+rVV10": -1.08, "rev-vdW-DF2": -0.83}, "on the two limits": "They are lower bounds, since a guest's own compounds with the host's elements may form first, which can raise them by several eV.", "Mo-rich, with Zr from hcp Zr": {"HSE06": -0.8, "r²SCAN+rVV10": -1.08, "rev-vdW-DF2": -0.83}, "S-rich, with Zr from hcp Zr": {"HSE06": -3.68, "r²SCAN+rVV10": -3.82, "rev-vdW-DF2": -3.47}}, "charge_with_the_Fermi_level_at_mid_gap": {"HSE06": "-1", "screened hybrid": "-1", "r²SCAN+rVV10": "0 or -1", "rev-vdW-DF2": "0 or -1"}, "charges_stable_within_the_gap": {"HSE06": [0, -1, -2], "screened hybrid": [1, 0, -1, -2]}, "charge_transition_levels": [{"transition": "(+1/0)", "from_the_vacuum_eV": {"HSE06": -6.47, "screened hybrid": -6.47}, "above_the_valence_band_eV": {"HSE06": -0.19, "screened hybrid": 0.04}, "below_the_conduction_band_eV": {"HSE06": 1.94, "screened hybrid": 2.2}}, {"transition": "(0/-1)", "from_the_vacuum_eV": {"HSE06": -5.52, "screened hybrid": -5.51, "r²SCAN+rVV10": -5.43, "rev-vdW-DF2": -5.45, "r²SCAN+rVV10 with spin–orbit coupling": -5.43}, "above_the_valence_band_eV": {"HSE06": 0.76, "screened hybrid": 1.0, "r²SCAN+rVV10": 0.58, "rev-vdW-DF2": 0.6, "r²SCAN+rVV10 with spin–orbit coupling": 0.58}, "below_the_conduction_band_eV": {"HSE06": 0.99, "screened hybrid": 1.24, "r²SCAN+rVV10": 0.71, "rev-vdW-DF2": 0.71, "r²SCAN+rVV10 with spin–orbit coupling": 0.71}}, {"transition": "(-1/-2)", "from_the_vacuum_eV": {"HSE06": -4.54, "screened hybrid": -4.52, "r²SCAN+rVV10": -4.46, "rev-vdW-DF2": -4.51, "r²SCAN+rVV10 with spin–orbit coupling": -4.46}, "above_the_valence_band_eV": {"HSE06": 1.73, "screened hybrid": 1.99, "r²SCAN+rVV10": 1.55, "rev-vdW-DF2": 1.54, "r²SCAN+rVV10 with spin–orbit coupling": 1.55}, "below_the_conduction_band_eV": {"HSE06": 0.02, "screened hybrid": 0.25, "r²SCAN+rVV10": -0.26, "rev-vdW-DF2": -0.23, "r²SCAN+rVV10 with spin–orbit coupling": -0.26}}], "agreement_of_the_methods": "HSE06, r²SCAN+rVV10 and rev-vdW-DF2 agree on the sign of the formation energy from the elements, and span 0.28 eV, or 26% of the largest. HSE06, screened hybrid, r²SCAN+rVV10 and rev-vdW-DF2 agree on its charge at mid-gap, though a level lies close to there. From the vacuum, the 2 functionals' (+1/0) levels span 0.00 eV, or 0% of HSE06's gap. From the vacuum, the 4 functionals' (0/-1) levels span 0.09 eV, or 5% of HSE06's gap. From the vacuum, the 4 functionals' (-1/-2) levels span 0.08 eV, or 5% of HSE06's gap.", "states": [{"charge": 1, "method": "HSE06", "net_spin_μB": 1, "structure": "One Zr lies on a site of Mo, with 6 S at 2.54 Å and 6 Mo at 3.31 Å.", "largest_moments_μB": ["Mo 0.37", "Mo 0.37", "Mo -0.32", "Mo -0.32", "Mo 0.31", "Mo 0.31", "Zr 0.10"], "Bader_charges_e": ["Zr +1.99"], "one_electron_levels_in_the_gap_eV": {"HSE06": ["0.54: up, empty, 55% on Mo, 35% on S, 10% on Zr", "1.55: up, empty, 79% on Mo, 21% on S", "0.36: down, empty, 63% on Mo, 29% on S, 8% on Zr", "0.72: down, empty, 53% on Mo, 36% on S, 11% on Zr"]}, "charge_correction_eV": 0.71, "nearest_atoms": ["Zr 0.00 0.00 0.00", "S 0.00 2.00 1.54", "S 0.00 2.00 -1.54", "S -1.74 -1.01 -1.54", "S 1.74 -1.01 1.54", "S 1.74 -1.01 -1.54", "S -1.74 -1.01 1.54", "Mo -1.68 -2.86 0.00", "Mo 1.68 -2.86 0.00", "Mo 3.31 -0.05 0.00", "Mo -3.31 -0.05 0.00", "Mo 1.63 2.89 0.00", "Mo -1.63 2.89 0.00"], "next_states_found": [{"higher_by_eV": {"HSE06": 0.09}, "net_spin_μB": 3, "structure": "One Zr lies on a site of Mo, with 6 S at 2.54 Å and 6 Mo at 3.32 Å."}]}, {"charge": 0, "method": "HSE06", "net_spin_μB": 0, "structure": "One Zr lies on a site of Mo, with 6 S at 2.53 Å and 6 Mo at 3.28 (×2), 3.30 (×2) and 3.32 (×2) Å.", "largest_moments_μB": ["Mo 0.31", "Mo -0.31", "Mo 0.21", "Mo -0.21", "Mo -0.10", "Mo 0.10"], "Bader_charges_e": ["Zr +1.97"], "one_electron_levels_in_the_gap_eV": {"HSE06": ["0.65: up, empty, 53% on Mo, 36% on S, 11% on Zr", "0.65: down, empty, 53% on Mo, 36% on S, 11% on Zr"], "r²SCAN+rVV10 with spin–orbit coupling": ["0.25 (×2): empty"]}, "nearest_atoms": ["Zr 0.00 0.00 0.00", "S 0.00 2.02 1.53", "S 0.00 2.02 -1.54", "S 1.75 -0.99 1.54", "S 1.75 -0.99 -1.54", "S -1.74 -0.99 1.54", "S -1.75 -0.99 -1.54", "Mo 1.66 -2.82 0.00", "Mo -1.66 -2.83 0.00", "Mo 3.30 -0.02 0.00", "Mo 1.62 2.90 0.00", "Mo -3.30 -0.02 0.00", "Mo -1.62 2.90 0.00"], "next_states_found": [{"higher_by_eV": {"HSE06": 0.11}, "net_spin_μB": 2, "structure": "One Zr lies on a site of Mo, with 6 S at 2.53 Å and 6 Mo at 3.26 (×2), 3.30 (×2) and 3.34 (×2) Å."}]}, {"charge": -1, "method": "HSE06", "net_spin_μB": 1, "structure": "One Zr lies on a site of Mo, with 6 S at 2.53 Å and 6 Mo at 3.29 Å.", "largest_moments_μB": ["Mo 0.13", "Mo 0.13", "Mo 0.12", "Mo 0.12", "Mo 0.12", "Mo 0.11", "Zr 0.11"], "Bader_charges_e": ["Zr +1.94"], "one_electron_levels_in_the_gap_eV": {"HSE06": ["0.24: up, filled, 52% on Mo, 39% on S, 10% on Zr", "0.11 (×2): down, filled, 64% on Mo, 29% on S, 7% on Zr", "0.83: down, empty, 52% on Mo, 38% on S, 10% on Zr"], "r²SCAN+rVV10 with spin–orbit coupling": ["0.05: filled", "0.23: filled", "0.48: empty"]}, "charge_correction_eV": 0.73, "nearest_atoms": ["Zr 0.00 0.00 0.00", "S 0.00 2.00 1.55", "S 1.73 -1.00 1.55", "S 1.73 -1.00 -1.55", "S -1.73 -1.00 1.55", "S 0.00 2.00 -1.55", "S -1.73 -1.00 -1.55", "Mo 1.66 -2.83 0.00", "Mo 3.28 -0.02 0.00", "Mo 1.62 2.86 0.00", "Mo -1.66 -2.83 0.00", "Mo -1.62 2.86 0.00", "Mo -3.29 -0.02 0.00"]}, {"charge": -2, "method": "HSE06", "net_spin_μB": 0, "structure": "One Zr lies on a site of Mo, with 6 S at 2.53 Å and 6 Mo at 3.28 Å.", "Bader_charges_e": ["Zr +1.93"], "one_electron_levels_in_the_gap_eV": {"HSE06": ["0.13 (×2): filled, 64% on Mo, 29% on S, 6% on Zr", "0.51: filled, 52% on Mo, 39% on S, 10% on Zr"], "r²SCAN+rVV10 with spin–orbit coupling": ["0.04 (×2): filled", "0.14 (×2): filled", "0.49 (×2): filled"]}, "charge_correction_eV": 2.96, "nearest_atoms": ["Zr 0.00 0.00 0.00", "S 0.00 1.98 1.57", "S 0.00 1.98 -1.57", "S 1.71 -0.99 -1.57", "S -1.72 -0.99 1.57", "S -1.71 -0.99 -1.57", "S 1.71 -0.99 1.57", "Mo 1.65 -2.83 0.00", "Mo 1.63 2.84 0.00", "Mo -1.65 -2.83 0.00", "Mo -1.63 2.84 0.00", "Mo 3.28 -0.01 0.00", "Mo -3.28 -0.01 0.00"]}], "run_times": ["r²SCAN+rVV10 single point in our DFT code (48 atoms): 21 s on 4 vCPUs (Intel Xeon).", "r²SCAN+rVV10 rough relaxations of the search, up to eight in turn, in our DFT code, 15 runs (48 atoms): 53 to 1,047 s each on 4 vCPUs (AMD EPYC 9755).", "relaxations with a learned potential, and not DFT (48 atoms): 4 s on one shared H100.", "r²SCAN+rVV10 single point in our DFT code, 5 runs (108 atoms): 36 to 196 s each on 16 vCPUs (AMD EPYC 9755, Intel Xeon).", "r²SCAN+rVV10 relaxation in our DFT code, 7 runs (108 atoms): 60 to 254 s each on 16 vCPUs (AMD EPYC 9755, Intel Xeon 6975P-C).", "HSE06 single point in our DFT code (108 atoms): 9 s on one H200.", "HSE06 relaxation in our DFT code, 8 runs (108 atoms): 11 to 34 s each on one H100.", "HSE06 search for a lower electronic state in our DFT code, 4 runs (108 atoms): 32 to 40 s each on one H100.", "screened hybrid single point in our DFT code (108 atoms): 485 s on 16 vCPUs (AMD EPYC).", "screened hybrid single point with a search for a lower electronic state in our DFT code, 4 runs (108 atoms): 31 to 104 s each on one H100.", "rev-vdW-DF2 single point in our DFT code (108 atoms): 69 s on 16 vCPUs (Intel Xeon).", "rev-vdW-DF2 relaxation with a search for a lower electronic state in our DFT code, 4 runs (108 atoms): 65 to 352 s each on 16 vCPUs (AMD EPYC 9755, Intel Xeon 6975P-C).", "r²SCAN+rVV10 search for a lower electronic state in our DFT code, 3 runs (108 atoms): 245 to 442 s each on 16 vCPUs (AMD EPYC 9755, Intel Xeon 6975P-C).", "r²SCAN+rVV10 spin–orbit single point in our DFT code (108 atoms): 188 s on 32 vCPUs (Intel Xeon).", "r²SCAN+rVV10 spin–orbit single point with a search for a lower electronic state in our DFT code, 3 runs (108 atoms): 20 to 39 s each on one H100."]}